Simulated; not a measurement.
{"formula": "FeOF3", "space_group": "P-1", "property": "band gap", "method": {"name": "HSE06, without phonons or spin–orbit coupling", "program": "dft", "known_error": "In our tests on 44 magnetic insulators of 3d metals, HSE06 missed the measured gap, mostly an edge of absorption, by 0.7 eV on average, and was usually too wide."}, "notes": ["Whether the gap is direct is judged in the zone of the magnetic cell, which is twice as large as the crystal's primitive cell and folds its bands.", "Excitations within a partly filled d shell can absorb light far below this gap.", "The remaining notes are on the crystal's structure and ground state.", "r²SCAN+U+rVV10 can choose the wrong magnetic order, or give one to a crystal that really has none."], "caution": "The crystal's structure or ground state is in some doubt; see the notes after the results.", "structure": {"cell": {"a": 3.848, "b": 6.019, "c": 6.687, "alpha": 104.13, "beta": 90.23, "gamma": 90.03}, "sites": [["Fe", "2i", -0.0002, 0.2508, -0.0013], ["O", "2i", 0.496, 0.102, 0.536], ["F", "2i", 0.001, 0.0525, 0.1903], ["F", "2i", 0.0015, 0.5514, 0.1928], ["F", "2i", 0.5001, 0.7487, 0.9981]], "relaxed_in": "r²SCAN+U+rVV10 (U = 2.5 eV on Fe)", "starting_structure": "a calculated one from the Alexandria database"}, "values": {"band_gap_eV": 2.91, "gap_type": "direct", "least_direct_gap_eV": 2.91, "sizes_of_the_largest_moments_within_atomic_spheres_μB": {"Fe": 4.11, "O": 0.56, "F": 0.17}}, "ground_state": {"method": "r²SCAN+U+rVV10", "program": "dft", "energy_above_hull_meV_per_atom": 64, "band_gap_eV": 1.5, "magnetic_order": "antiferromagnetic"}, "notes_on_the_results": {"notes": ["The remaining notes are on the crystal's structure and ground state.", "The crystal's structure is within 0.1 Å of space group P2/m.", "The crystal holds O₂ or O₃ units that are hardly reduced. They gain from oxygen's fitted energy without having reacted, so it looks more stable than it is."]}, "run_times": {"this_property": ["HSE06 single point with band energies (20 atoms, 3×3×3 k-mesh, bands at 10 k-points, spin-polarised): 67 s on 16 vCPUs (AMD EPYC)."]}}